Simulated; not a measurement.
{"formula": "CsBi2Br7", "space_group": "P-1", "property": "band gap", "method": {"name": "HSE06, without phonons or spin–orbit coupling, but for the values that name the coupling", "program": "dft", "known_error": "In our tests on 56 compounds of Tl, Pb or Bi, HSE06 without spin–orbit coupling missed the measured gap by 0.5 eV on average, and was usually too wide."}, "notes": ["The change that spin–orbit coupling makes to the gap is from HSE06 made self-consistent with it.", "In our tests on 16 gaps under 4 eV, HSE06 with the coupling was 0.2 eV narrower than measured on average, and it can be 1 eV narrower in an ionic crystal.", "Coordinates of k are in the reciprocal axes of the conventional cell."], "structure": {"cell": {"a": 7.518, "b": 9.559, "c": 10.575, "alpha": 76.04, "beta": 83.9, "gamma": 76.41}, "sites": [["Cs", "2i", 0.1105, 0.1377, 0.1863], ["Bi", "2i", 0.1928, 0.2946, 0.5593], ["Bi", "2i", 0.3723, 0.6404, 0.1254], ["Br", "2i", -0.0054, 0.7655, 0.1735], ["Br", "2i", 0.1309, 0.6245, 0.5717], ["Br", "2i", 0.2299, 0.0118, 0.5526], ["Br", "2i", 0.2514, 0.4861, 0.9504], ["Br", "2i", 0.3666, 0.8794, 0.9295], ["Br", "2i", 0.3981, 0.3423, 0.3247], ["Br", "2i", 0.461, 0.7919, 0.2992]], "relaxed_in": "r²SCAN+rVV10", "starting_structure": "a calculated one from the Materials Project"}, "values": {"band_gap_eV": 3.67, "gap_type": "indirect", "valence_top_at": "zone-boundary point k = (0, 0.5, 0.5)", "conduction_bottom_at": "Γ", "least_direct_gap_eV": 3.74, "least_direct_gap_at": "zone-boundary point k = (0.5, 0.5, 0)", "band_gap_with_spin_orbit_eV": 2.82, "gap_type_with_spin_orbit": "indirect, but nearly direct", "least_direct_gap_with_spin_orbit_eV": 2.85}, "ground_state": {"method": "r²SCAN+rVV10", "program": "dft", "energy_above_hull_meV_per_atom": 0, "band_gap_eV": 3.19, "band_gap_with_spin_orbit_eV": 2.38, "magnetic_order": "none"}, "run_times": {"this_property": ["HSE06 single point with band energies, 2 runs (20 atoms, 8 k-points): 25 s (bands at 2 k-points) and 37 s (bands at 6 k-points) on 32 vCPUs (AMD EPYC).", "HSE06+SOC single point with band energies (20 atoms, 8 k-points, bands at 2 k-points): 2.7 min on 32 vCPUs (AMD EPYC).", "Together these used 2.0 vCPU-hours."]}}